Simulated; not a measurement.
{"formula": "CoO", "space_group": "P6_3mc", "property": "vacancy", "of": {"defect": "O vacancy", "charge": 0}, "method": {"name": "r²SCAN+U (U = 2.3 eV on Co) supercell, relaxed in a fixed cell", "program": "dft", "known_error": ""}, "notes": ["It is in an antiferromagnetic supercell of 64 atoms that repeats every 10.1 Å.", "With a U, the energy of elemental O has a shift that is fitted to measured formation enthalpies.", "In the compound the chemical potential of O is at most its element's, and wherever it is lower, the vacancy costs less by as much.", "Only the neutral defect was calculated, though in a crystal with a gap a charged one may cost less.", "The remaining notes are on the crystal's structure and ground state.", "A non-collinear magnetic order, of which none was calculated, may be lower.", "In our tests on oxides, the gap in r²SCAN with a U missed measured ones by 0.5 eV on average, and was about as often too wide as too narrow.", "r²SCAN+U can choose the wrong magnetic order, or give one to a crystal that really has none."], "caution": "Some of these results are doubtful; see the notes after them.", "values": {"formation_energy_with_its_atom_put_in_its_element_eV": 4.48, "element_as": "O₂'s fitted energy", "change_of_net_moment_muB": 0.0}, "structure": {"cell": {"a": 3.246, "c": 5.233}, "sites": [["Co", "2b", "1/3", "2/3", 0], ["O", "2b", "1/3", "2/3", 0.3799]], "relaxed_in": "r²SCAN+U (U = 2.3 eV on Co)", "starting_structure": "a calculated one from the Materials Project"}, "ground_state": {"method": "r²SCAN+U", "program": "dft", "energy_above_hull_meV_per_atom": 0, "magnetic_order": "antiferromagnetic"}, "notes_on_the_results": {"notes": ["Relaxing moves the nearest atoms: 4 Co by 0.20 Å inwards on average.", "The crystal's gap in r²SCAN+U is 1.33 eV, and the vacancy leaves no level deep in it, and no free electrons or holes. Its filled levels lie in the valence band or near it, so any electrons that it frees lie that low, which doesn't rule out a deep donor.", "Taken as a simple anion's, the vacancy frees two electrons. A U can hold them on single atoms, so relaxations were started with them on chosen atoms, and with none chosen. In the lowest, no single atom with a U takes up much of them. Every start ended in that state. Other placements may be lower.", "A learned potential (PET-OMat) gave DFT its first guess, and found no other low minimum by pushing the atoms around this vacancy.", "The remaining notes are on the crystal's structure and ground state.", "The lowest calculated mixture of competing phases rests on the fitted energy of Co, with which that metal's compounds are usually off by 0.1 eV for each of its atoms, and seldom by over 0.3. Alloys and other metal-rich compounds of Co are left out in r²SCAN+U, and one of them might lower the mixture."]}, "run_times": {"this_property": ["The learned potential PET-OMat, relaxations of a supercell with a vacancy (63 atoms, 1 defect position): 35 s on 16 vCPUs (Intel Xeon).", "r²SCAN+U relaxation in a fixed cell, 4 runs (2×2×2 k-mesh, spin-polarised): from 57 s (63 atoms, 4 steps) to 83 s (63 atoms, 5 steps) on 16 vCPUs (AMD EPYC), summing to 4.4 min.", "r²SCAN+U single point, 2 runs (16 atoms, spin-polarised): 13 s (32 k-points) and 24 s (108 k-points) on 4 vCPUs (AMD EPYC).", "r²SCAN+U single point (63 atoms, 3×3×3 k-mesh, spin-polarised): 1.9 min on 16 vCPUs (AMD EPYC).", "Together these used 1.9 vCPU-hours.", "Its runs, timed or not, include those on the perfect crystal, but not any shared ones behind its element's energy."]}}